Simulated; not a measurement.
{"subject": "Diffusion of one Ti adatom on Rh(100)", "series": ["Adatoms on Rh(100), in which the adatom changes", "Ti adatoms on metals' fcc (100) faces, in which the substrate's metal changes"], "substrate": "The cell has Rh₈₀ and one adatom, in 10.71 × 10.71 Å at 90°, and is 23.1 Å high. It was cut from the fcc crystal (a = 3.788 Å in r²SCAN+rVV10), with close-packed rows along x, and its lowest 32 atoms are held. The clean slab was relaxed in each semilocal method, also from one random shake, which found nothing lower by over 0.02 eV. No other reconstruction was tried, whatever the real face does.", "method": {"r²SCAN+rVV10": "Plane-wave PAW in the DFT code, with a cutoff of 450 eV (the middle of a smooth one), 3 × 3 k-points centred on Γ, Gaussian smearing of 0.15 eV extrapolated to zero, and a dipole correction. Sites and saddles were run without spin, unless a test of each found a lower magnetic state. Each site and saddle is converged to 0.03 eV/Å on DFT's own forces, and each saddle's DFT curvature along its path is negative or nearly zero, unless a doubt says otherwise. Forces had an SCF tolerance of 1e-6 eV an atom, which is looser than the default. Each energy had the default, and the program's search for lower electronic states.", "PBEsol": "Converged in the same way at its own lattice constant (-0.2%), with a cutoff of 420 eV. Its points began at r²SCAN+rVV10's, and it had no search of its own for other sites or paths.", "RPBE": "Converged in the same way at its own lattice constant (+1.7%), with a cutoff of 420 eV. Its points began at r²SCAN+rVV10's, and it had no search of its own for other sites or paths.", "search": "The learned potential PET-MAD-S v1.6.0, corrected to this case's 16 r²SCAN+rVV10 points, proposed the structures. From 5 unlike places it found 1 site and traced 1 path between sites, and 2 exchanges with one surface atom, of which DFT followed the lowest if it came within about 0.6 eV of the hops. Every energy here is DFT's, but which sites a saddle joins, and the stability of each point in other directions, rest on that corrected potential.", "left_out": "The energies have no zero-point or thermal part, and no spin–orbit coupling. The cell is neutral, and the surface has no defects but those named."}, "known_errors": ["Against 87 measured barriers on flat faces, mostly of metals, r²SCAN+rVV10's median error is 26% (0.08 eV), more often too high than too low, which misses our mark of 20%. Between cases that share an adatom or a substrate and differ by over 0.1 eV, it has the right order in 169 of 186 pairs, with a mean error of 47% of the mean difference. The measurements have errors too, and those of different laboratories sometimes differ severalfold. On the 67 that all three have, the median errors are 25% in r²SCAN+rVV10, 26% in PBEsol and 19% in RPBE.", "Against 26 measured adsorption energies of metal atoms, nearly all on metals, r²SCAN+rVV10's median error is 26% (0.53 eV; always guessing the measured median gives 15%), and it binds too strongly in 21. That misses our mark of 10%.", "A harder search from other starts, begun on another potential, was made for 24 random cases of this sort. It changed none of 31 barriers by over 0.03 eV, and 2 more had a value in only one of the searches. Rearranged structures are only met by chance, and it met one over 0.1 eV below the usual search's lowest in 1 of those cases. In one its lowest site was 1.6 eV (20%) higher.", "In 15 random cases on flat metals, two more layers with a finer k-mesh and more vacuum changed barriers by a mean of 0.01 eV (2% of their mean size) and at most 0.03 eV, and adsorption energies by a mean of 0.04 eV (1% or less of their mean size) and at most 0.14 eV. In 1 case the larger cell gave no barrier. In one more the two cells' lowest sites were unlike structures, 2.8 eV apart.", "In 11 random cases on flat metals, a wider cell changed barriers by a mean of 0.01 eV (3% of their mean size) and at most 0.07 eV, and adsorption energies by a mean of 0.04 eV (1% of their mean size) and at most 0.11 eV. In one more the two cells' lowest sites were unlike structures, 1.1 eV apart."], "meanings": "An adsorption energy is from the clean slab and the free atom, and is negative where the atom binds. A barrier for hopping is the highest saddle on the lowest route that was found from the adatom's lowest site to a copy of it, less that site's energy. A structure counts as rearranged, and not as a site, if an atom of the slab has left its place, or if the adatom lies over 2 Å below where it would touch the slab from above (by covalent radii). In an exchange the adatom takes a surface atom's place, and that atom becomes the adatom. Its barrier also counts from the lowest site.", "doubts": ["Some of these results are doubtful; see the notes after them."], "energies_eV": {"barrier for hopping, in the easiest direction": {"r²SCAN+rVV10": 0.715, "PBEsol": 0.726, "RPBE": 0.67}, "barrier for exchange with a surface atom": {"r²SCAN+rVV10": 1.261, "PBEsol": 1.359, "RPBE": 1.088}, "adsorption energy": {"r²SCAN+rVV10": -6.698, "PBEsol": -7.509, "RPBE": -6.311}}, "agreement_between_methods": ["The barrier for hopping spans 0.056 eV among these 3 methods, or 8% of their mean size.", "The adsorption energy spans 1.198 eV among these 3 methods, or 18% of their mean size.", "Of the easiest hop and exchange, the easiest hop is lower in r²SCAN+rVV10, PBEsol and RPBE.", "They agree on the sign of each energy that more than one of them gives."], "rates_per_second": {"about": "At 25, 100, 250 and 400 °C, for crossing one copy of that saddle from the site that its barrier counts from, by transition-state theory with no tunnelling or recrossing. Every method takes r²SCAN+rVV10's prefactors, which treat the adatom alone, on a held slab, as a quantum harmonic oscillator. The prefactors haven't been checked against measurements, and an error of 0.1 eV in a barrier changes a rate 49-fold at 25 °C and 5.6-fold at 400 °C.", "hopping, in the easiest direction": {"prefactor": "2.3e12, 2.3e12, 2.3e12, 2.4e12 (from vibrations of 4.0, 4.0 and 7.8 THz at the site, and 5.7 and 9.3 THz across the saddle)", "r²SCAN+rVV10": "1.9e0, 5.1e2, 3.0e5, 1.0e7", "PBEsol": "1.2e0, 3.6e2, 2.4e5, 8.6e6", "RPBE": "1.1e1, 2.1e3, 8.2e5, 2.3e7", "fastest_over_slowest": "8.8, 5.7, 3.5, 2.6"}, "exchange with a surface atom": {"prefactor": "2.3e12, 2.3e12, 2.3e12, 2.4e12 (assumed to be that for hopping in the easiest direction, so these rates may be tenfold off or more)", "r²SCAN+rVV10": "1.1e-9, 2.2e-5, 1.7e0, 8.5e2", "PBEsol": "2.5e-11, 1.0e-6, 1.9e-1, 1.6e2", "RPBE": "9.4e-7, 4.7e-3, 7.7e1, 1.7e4", "fastest_over_slowest": "3.8e4, 4.6e3, 4.1e2, 1.1e2"}}, "routes_in_r²SCAN+rVV10": {"barrier for hopping, in the easiest direction": "Routes of this height span the whole plane. On the corrected potential one of them has 1 move, of 2.7 Å, and advances by (0.0, 2.7) Å.", "barrier for exchange with a surface atom": "On the corrected potential the Rh atom that is pushed out ends 3.5 Å from where the adatom was."}, "sites_and_saddles_in_r²SCAN+rVV10": {"lowest site": {"place": "a fourfold hollow", "nearest_neighbours_A": "4 Rh at 2.38", "height_over_the_clean_slab's_outermost_atom_A": 1.49, "most_displaced_atom_of_the_slab": "Rh, by 0.09 Å", "adatom's_Bader_charge_e": 1.29, "adatom's_Hirshfeld_moment_muB": 0.0, "change_in_the_work_function_eV": -0.69, "atoms_around_the_adatom_A": "Ti 0.00 0.00 0.00; Rh 1.36 -1.36 -1.41; Rh -1.36 -1.36 -1.41; Rh 1.36 1.36 -1.41; Rh -1.36 1.36 -1.41; Rh 0.00 0.00 -3.28"}, "saddle of the hop": {"energy_over_the_lowest_site_eV": 0.715, "place": "a bridge", "nearest_neighbours_A": "2 Rh at 2.15", "height_over_the_clean_slab's_outermost_atom_A": 1.66, "most_displaced_atom_of_the_slab": "Rh, by 0.12 Å", "adatom's_Bader_charge_e": 1.2, "adatom's_Hirshfeld_moment_muB": 0.0, "change_in_the_work_function_eV": -0.78, "adatom's_rough_share_of_the_motion_along_the_path": 0.96, "atoms_around_the_adatom_A": "Ti 0.00 0.00 0.00; Rh 1.44 0.00 -1.59; Rh -1.44 0.00 -1.59; Rh 1.34 -2.67 -1.63; Rh 1.34 2.67 -1.63; Rh -1.34 -2.67 -1.63; Rh -1.34 2.67 -1.63; Rh 0.00 1.35 -3.45; Rh 0.00 -1.35 -3.45"}, "saddle of the exchange": {"energy_over_the_lowest_site_eV": 1.261, "nearest_neighbours_A": "1 Rh at 2.22, 2 Rh at 2.30", "height_over_the_clean_slab's_outermost_atom_A": 1.01, "most_displaced_atom_of_the_slab": "Rh, by 1.35 Å, with its neighbours 1 Ti at 2.22, 2 Rh at 2.45 Å", "adatom's_Bader_charge_e": 1.3, "adatom's_Hirshfeld_moment_muB": 0.0, "change_in_the_work_function_eV": -0.3, "adatom's_rough_share_of_the_motion_along_the_path": 0.31, "atoms_around_the_adatom_A": "Ti 0.00 0.00 0.00; Rh -1.57 -1.57 -0.03; Rh -1.01 1.83 -0.95; Rh 1.83 -1.01 -0.95; Rh 1.78 1.78 -0.98; Rh 0.38 0.38 -2.75; Rh -2.26 0.42 -2.78; Rh 0.42 -2.26 -2.78; Rh -3.71 -0.87 -1.01; Rh -0.87 -3.71 -1.01; Rh -3.63 1.78 -1.02; Rh 1.78 -3.63 -1.02; Rh -2.23 -2.23 -2.76"}, "end of the exchange": {"nearest_neighbours_A": "1 Rh at 2.29, 2 Rh at 2.65, 3 Rh at 2.68, 1 Rh at 2.71", "height_over_the_clean_slab's_outermost_atom_A": 0.14, "most_displaced_atom_of_the_slab": "Rh, by 2.35 Å, with its neighbours 1 Ti at 2.29, 2 Rh at 2.55 Å", "place": "in the place of the atom that it pushed out", "adatom's_Bader_charge_e": 1.49, "adatom's_Hirshfeld_moment_muB": 0.0, "change_in_the_work_function_eV": -0.32, "atoms_around_the_adatom_A": "Ti 0.00 0.00 0.00; Rh -1.21 -1.21 1.53; Rh 2.65 -0.03 -0.13; Rh -0.03 2.65 -0.13; Rh 1.30 1.30 -1.94; Rh 1.29 -1.35 -1.92; Rh -1.35 1.30 -1.92; Rh -1.35 -1.35 -1.92; Rh -0.03 -2.76 -0.11; Rh -2.76 -0.03 -0.11; Rh 2.64 2.64 -0.14; Rh 2.64 -2.71 -0.14; Rh -2.71 2.64 -0.14; Rh -2.71 -2.70 -0.11; Rh -0.03 -0.03 -3.85"}}, "clean_surface": {"work_function_eV": {"r²SCAN+rVV10": 5.21, "PBEsol": 5.24, "RPBE": 4.9}, "top_layer's_d_band_centre_from_the_Fermi_level_eV": {"r²SCAN+rVV10": {"Rh": -1.83}}}, "free_atom": {"moment_muB": {"r²SCAN+rVV10": 4.0, "PBEsol": 4.0, "RPBE": 3.7}, "note": "Each is that method's lowest state, while the real atom has 2 unpaired electrons (by ASE's table)."}, "notes_on_the_results": {"doubts": ["For the lowest site, saddle of the hop, saddle of the exchange, end of the exchange and clean slab, the program warned in r²SCAN+rVV10 that it couldn't rule out a lower magnetic state."]}, "run_times": ["r²SCAN+rVV10 relaxation of a bulk metal in the DFT code (1 atoms): 9 s on 8 vCPUs (AMD EPYC).", "r²SCAN+rVV10 relaxation of a clean slab (80 atoms): 1,579 s on 16 vCPUs (AMD EPYC).", "search for sites and paths on the learned potential PET-MAD-S v1.6.0 (81 atoms): 110 s on 8 vCPUs (Intel Xeon).", "r²SCAN+rVV10 single points that steer the search in the DFT code, 3 runs (81 atoms): 12 to 19 s each on one H100.", "search for sites and paths on the learned potential PET-MAD-S v1.6.0, corrected to the DFT points so far, 2 runs (81 atoms): 218 to 241 s each on 8 vCPUs (AMD EPYC, Intel Xeon).", "r²SCAN+rVV10 points that settle a minimum, and its search for lower states, in the DFT code, 2 runs (81 atoms): 107 to 150 s each on one H100.", "r²SCAN+rVV10 points that settle a saddle, and its search for lower states, in the DFT code, 2 runs (81 atoms): 112 to 143 s each on one H100.", "r²SCAN+rVV10 single point of a clean slab, with the search for lower states, in the DFT code (80 atoms): 1,683 s on 16 vCPUs (AMD EPYC).", "r²SCAN+rVV10 states of a free atom in the DFT code (1 atoms): 146 s on 8 vCPUs (AMD EPYC).", "r²SCAN+rVV10 single points for the adatom's vibrations in the DFT code, 2 runs (81 atoms): 23 to 31 s each on one H100.", "PBEsol relaxation of a bulk metal in the DFT code (1 atoms): 8 s on 8 vCPUs (AMD EPYC).", "PBEsol relaxation of a clean slab, 2 runs (80 atoms): 23 to 301 s each on 16 vCPUs (AMD EPYC).", "PBEsol single point of a clean slab, with the search for lower states, in the DFT code (80 atoms): 259 s on 16 vCPUs (AMD EPYC).", "PBEsol states of a free atom in the DFT code (1 atoms): 24 s on 8 vCPUs (AMD EPYC).", "PBEsol points that settle a minimum, and its search for lower states, in the DFT code (81 atoms): 32 s on one H100.", "PBEsol points that settle a saddle, and its search for lower states, in the DFT code, 2 runs (81 atoms): 31 to 40 s each on one H100.", "RPBE relaxation of a bulk metal in the DFT code (1 atoms): 8 s on 8 vCPUs (AMD EPYC).", "RPBE relaxation of a clean slab, 2 runs (80 atoms): 21 to 274 s each on 16 vCPUs (AMD EPYC).", "RPBE single point of a clean slab, with the search for lower states, in the DFT code (80 atoms): 300 s on 16 vCPUs (AMD EPYC).", "RPBE states of a free atom in the DFT code (1 atoms): 65 s on 8 vCPUs (AMD EPYC).", "RPBE points that settle a minimum, and its search for lower states, in the DFT code (81 atoms): 31 s on one H100.", "RPBE points that settle a saddle, and its search for lower states, in the DFT code, 2 runs (81 atoms): 36 to 55 s each on one H100."]}